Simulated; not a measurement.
{"material": "amorphous SiO₂/largely crystalline HfO₂ with an oxide layer of 75% Sr and 25% Mg", "family": "dipole layers between amorphous silica and largely crystalline hafnia", "design": {"dopant": "Mg", "codopant": "Sr", "share": 75}, "added_cations_1e14_per_cm2": {"Mg": 1.81, "Sr": 5.44}, "method": "Learned potentials made this structure. NEP89 quenched the two films, and PET-MAD relaxed them, and then, with every mass set to 25 u, melted the middle of the stack at 5000 K, held it at 3200 K for 4.5 ps, cooled it to 1400 K in 9 ps and then to 100 K, and relaxed it. r²SCAN at 500 eV (PAW, Γ point, dipole correction) then relaxed it for up to 12 steps, towards 0.12 eV/Å. Atoms tagged 0 stayed where the potentials put them, and those tagged 2 moved as one body. The undoped stacks' and crystalline oxides' values were calculated beforehand in the DFT code, with the same PAW files. A threshold shift is the vacuum step of a blank, which is the same stack with a layer of HfO₂, less this stack's.", "check_against_measurements": "This method missed its check: for six elements, differences between mean shifts were 0.32 V off, where 0.25 was allowed and predicting no change gives 0.44. That supports a large change's direction, and not its size. The other quantities are unchecked. Measured with Sr alone, in other stacks: the most negative of five caps of unknown dose (Kirsch et al., Applied Physics Letters, 2008), whose shifts were 0.25 to 0.6 V in size (Sivasubramani et al., VLSI Symposium 2007).", "limits": "There is no silicon channel, gate metal or fixed charge, and the layer was put at the interface by hand. The potentials have no explicit long-range electrostatics. PET-MAD's energies favour large dipoles more than r²SCAN's do, so it probably exaggerates differences between layers. The slab's free faces can set its gap. The melt's height is fixed by an assumed volume for each oxide, which the added thickness mostly repeats.", "note": "This is one small glass. Its step scatters from glass to glass by 0.6 to 1.2 V, depending on the layer, so only the mean of many is a prediction. A state's shares are as the DFT code divides it among the atoms, and another division would give other shares.", "zero_of_the_shifts": "The blank only adds HfO₂ to HfO₂, which should shift nothing, yet its vacuum step lies 0.26 ± 0.05 V from that of the stack with no layer, for an unknown cause. So the zero of these shifts is unsure by about that much, and those from the blank were mostly more negative than the measured ones.", "threshold_shift_of_all_cells_V": {"mean": -1.016, "standard_error": 0.078, "cells": 127, "mean_from_the_stack_with_no_layer": -0.744}, "r2SCAN": {"vacuum_step_hafnia_less_silica_eV": -0.129, "slab_gap_eV": 3.491, "highest_filled_state_shares": {"O": 0.91, "Si": 0.01, "Hf": 0.01, "Sr": 0.05, "Mg": 0.03}, "lowest_empty_state_shares": {"O": 0.68, "Si": 0.17, "Hf": 0.03, "Sr": 0.11, "Mg": 0.01}, "threshold_shift_V": -0.869, "largest_force_left_eV_per_angstrom": 0.399, "dopants": {"Mg": {"effective_coordination_number": 4.25, "oxygen_bond_angstrom": 2.002, "share_of_its_oxygens_on_Si": 0.43, "share_of_its_oxygens_on_Hf": 0.43}, "Sr": {"effective_coordination_number": 5.18, "oxygen_bond_angstrom": 2.513, "share_of_its_oxygens_on_Si": 0.6, "share_of_its_oxygens_on_Hf": 0.44}}, "Si_O_Si_bridges": 43, "oxygens_on_one_Si": 10, "O_O_bonds": 0}, "structure_from_the_learned_potentials": {"cell_angstrom": [10.5, 10.5, 29.0], "elements": "O O Si Si Si Si O Si O O O Si O O O O O O O O Si Si Si Si O O O O O O O Si O O O O O O Si O Si O O O Si Si Si Si O O Si Si Si O O O Si O O O O O O Si Si Si O O O O O O Hf O O O Hf O Hf O O Hf Hf O Hf O O O O Hf O Hf Hf O O O O O O O O O O O O O O O O Hf O O Hf Hf O Hf O O O O Hf Hf Hf O Hf Hf Hf Hf O O O O O O Hf O O O O Hf Hf O O Hf Sr O Sr Mg O Sr O O O Sr Sr O Sr O O Mg", "tags": "0100001111100111010100100100001000100110110110111110111110110001001100001121112222212221222111221122212121111112122221121212122112112221121121211111111111111111", "positions_angstrom": [[1.488, 1.186, 7.0], [3.838, 0.991, 10.52], [5.208, 3.607, 6.345], [2.001, 6.512, 8.565], [0.108, 1.765, 7.695], [2.524, 10.424, 6.775], [0.03, 4.323, 13.727], [4.775, 3.382, 13.342], [5.238, 9.915, 12.257], [5.478, 7.294, 11.595], [5.311, 2.019, 12.445], [10.142, 4.735, 7.995], [2.964, 9.984, 8.293], [9.39, 8.001, 10.61], [4.75, 9.207, 9.806], [5.468, 3.21, 14.782], [0.076, 7.246, 5.201], [9.486, 9.368, 13.02], [6.92, 10.474, 6.213], [3.187, 3.302, 13.343], [5.449, 0.636, 6.547], [6.545, 5.991, 6.486], [4.66, 5.868, 11.624], [3.738, 6.014, 6.209], [5.057, 3.62, 7.961], [6.72, 3.958, 10.007], [7.717, 6.801, 5.73], [5.443, 2.107, 5.868], [2.614, 6.814, 5.377], [1.752, 9.341, 5.843], [2.224, 7.122, 10.012], [5.653, 4.68, 9.024], [9.348, 0.839, 7.186], [1.266, 7.563, 7.569], [7.169, 9.204, 10.855], [9.539, 5.99, 7.174], [3.376, 6.123, 7.794], [7.983, 0.436, 14.912], [9.976, 5.219, 12.554], [9.103, 8.836, 6.316], [5.608, 8.818, 11.085], [0.344, 1.804, 9.281], [10.342, 3.314, 7.214], [8.573, 2.299, 10.661], [8.267, 3.877, 10.415], [9.23, 7.217, 6.13], [4.238, 0.795, 12.145], [7.308, 9.619, 15.597], [4.589, 5.305, 10.093], [9.134, 4.457, 9.21], [10.018, 1.479, 10.626], [4.172, 0.146, 9.172], [1.803, 6.677, 11.504], [8.663, 4.627, 11.784], [0.706, 5.482, 11.491], [1.08, 7.946, 12.211], [9.927, 8.095, 12.213], [7.96, 9.428, 8.41], [0.276, 1.69, 11.973], [9.376, 0.001, 10.391], [6.523, 4.466, 5.919], [3.907, 4.44, 5.782], [3.986, 0.092, 6.027], [8.517, 9.221, 9.941], [1.427, 7.761, 5.953], [8.323, 10.082, 6.984], [5.325, 4.771, 12.6], [3.19, 6.263, 12.232], [5.176, 6.732, 6.019], [1.083, 5.178, 8.605], [6.45, 5.825, 8.137], [5.37, 0.556, 8.166], [7.437, 1.875, 19.7], [0.402, 3.274, 18.042], [7.455, 4.342, 21.977], [4.025, 5.792, 18.196], [5.518, 9.936, 18.339], [9.048, 8.241, 19.636], [7.456, 8.123, 23.356], [0.461, 6.877, 21.774], [3.956, 4.348, 21.986], [5.706, 5.459, 22.26], [3.954, 8.126, 23.361], [0.453, 8.563, 18.039], [5.706, 0.215, 22.268], [0.456, 4.347, 21.986], [9.205, 1.577, 23.748], [5.682, 3.045, 20.031], [2.205, 1.582, 23.756], [3.955, 2.878, 23.38], [5.706, 1.579, 23.746], [0.503, 7.153, 19.605], [7.474, 6.986, 19.711], [2.176, 0.52, 20.049], [2.206, 9.274, 23.793], [2.206, 4.027, 23.799], [4.074, 3.286, 18.06], [0.378, 0.579, 18.045], [9.202, 4.023, 23.798], [0.458, 9.601, 21.976], [3.948, 1.629, 21.793], [7.366, 5.875, 18.033], [2.204, 6.832, 23.739], [3.903, 0.671, 18.104], [7.454, 1.625, 21.791], [2.162, 4.347, 16.32], [9.164, 2.974, 19.826], [5.722, 5.761, 20.17], [0.405, 5.797, 18.154], [5.649, 4.474, 18.593], [7.483, 0.424, 18.253], [3.944, 6.877, 21.776], [9.318, 9.808, 18.4], [0.458, 8.124, 23.361], [5.708, 9.27, 23.788], [2.206, 0.22, 22.274], [7.456, 9.597, 21.97], [5.95, 8.284, 19.489], [3.968, 8.6, 18.033], [3.954, 9.602, 21.976], [2.186, 9.738, 18.161], [0.456, 2.878, 23.38], [3.883, 1.942, 19.691], [9.207, 6.827, 23.728], [0.473, 1.905, 19.62], [9.206, 5.458, 22.26], [2.205, 5.464, 22.265], [3.931, 7.197, 19.599], [5.638, 0.511, 20.109], [5.709, 4.024, 23.799], [7.302, 3.276, 18.107], [2.216, 8.294, 19.773], [5.704, 6.83, 23.726], [0.457, 1.629, 21.793], [7.456, 2.876, 23.376], [2.207, 5.816, 20.081], [9.254, 0.466, 20.141], [9.204, 9.268, 23.786], [0.895, 2.06, 15.007], [9.242, 4.454, 18.339], [9.207, 0.214, 22.269], [2.192, 3.069, 19.79], [7.454, 6.871, 21.772], [2.207, 4.542, 18.237], [0.306, 10.382, 14.935], [3.189, 0.485, 13.288], [7.71, 0.499, 12.563], [0.391, 3.801, 15.703], [8.47, 9.005, 16.624], [8.328, 6.666, 15.559], [9.449, 6.718, 13.038], [6.812, 8.413, 14.652], [9.17, 5.704, 20.105], [3.219, 2.192, 15.818], [4.172, 9.129, 14.774], [9.083, 4.424, 16.291], [7.497, 2.581, 15.847], [2.348, 9.868, 16.165], [5.896, 10.094, 16.326], [1.323, 2.737, 13.234]]}, "structure_after_r2SCAN": {"cell_angstrom": [10.5, 10.5, 29.0], "elements": "O O Si Si Si Si O Si O O O Si O O O O O O O O Si Si Si Si O O O O O O O Si O O O O O O Si O Si O O O Si Si Si Si O O Si Si Si O O O Si O O O O O O Si Si Si O O O O O O Hf O O O Hf O Hf O O Hf Hf O Hf O O O O Hf O Hf Hf O O O O O O O O O O O O O O O O Hf O O Hf Hf O Hf O O O O Hf Hf Hf O Hf Hf Hf Hf O O O O O O Hf O O O O Hf Hf O O Hf Sr O Sr Mg O Sr O O O Sr Sr O Sr O O Mg", "tags": "0100001111100111010100100100001000100110110110111110111110110001001100001121112222212221222111221122212121111112122221121212122112112221121121211111111111111111", "positions_angstrom": [[1.488, 1.186, 7.0], [3.796, 1.022, 10.472], [5.208, 3.607, 6.345], [2.001, 6.512, 8.565], [0.108, 1.765, 7.695], [2.524, 10.424, 6.775], [-0.335, 4.552, 13.577], [4.696, 3.465, 13.238], [5.15, 9.973, 12.195], [5.436, 7.325, 11.587], [5.173, 2.042, 12.446], [10.142, 4.735, 7.995], [2.964, 9.984, 8.293], [9.544, 8.296, 10.55], [4.754, 9.21, 9.772], [5.335, 3.399, 14.703], [0.076, 7.246, 5.201], [9.549, 9.649, 12.957], [6.92, 10.474, 6.213], [3.11, 3.507, 13.175], [5.449, 0.636, 6.547], [6.545, 5.991, 6.486], [4.619, 5.914, 11.571], [3.738, 6.014, 6.209], [5.057, 3.62, 7.961], [6.7, 3.906, 9.973], [7.717, 6.801, 5.73], [5.443, 2.107, 5.868], [2.614, 6.814, 5.377], [1.752, 9.341, 5.843], [2.208, 7.193, 9.977], [5.653, 4.68, 9.024], [9.348, 0.839, 7.186], [1.266, 7.563, 7.569], [7.148, 9.143, 10.88], [9.539, 5.99, 7.174], [3.376, 6.123, 7.794], [8.075, 1.066, 14.906], [9.764, 5.562, 12.448], [9.103, 8.836, 6.316], [5.566, 8.844, 11.088], [0.254, 1.817, 9.299], [10.342, 3.314, 7.214], [8.71, 2.631, 10.996], [8.227, 4.06, 10.432], [9.23, 7.217, 6.13], [4.116, 0.811, 12.111], [7.235, 10.358, 15.594], [4.576, 5.347, 10.04], [9.103, 4.456, 9.165], [9.991, 1.622, 10.722], [4.172, 0.146, 9.172], [1.779, 6.817, 11.484], [8.444, 5.165, 11.582], [0.599, 5.699, 11.473], [1.144, 8.136, 12.188], [10.006, 8.382, 12.16], [7.96, 9.428, 8.41], [0.435, 1.767, 11.981], [9.059, 0.295, 10.448], [6.523, 4.466, 5.919], [3.907, 4.44, 5.782], [3.986, 0.092, 6.027], [8.465, 9.374, 9.963], [1.427, 7.761, 5.953], [8.323, 10.082, 6.984], [5.326, 4.806, 12.488], [3.142, 6.293, 12.159], [5.176, 6.732, 6.019], [1.083, 5.178, 8.605], [6.45, 5.825, 8.137], [5.37, 0.556, 8.166], [7.297, 2.867, 19.508], [0.254, 4.209, 17.839], [7.308, 5.372, 21.782], [3.89, 6.79, 17.938], [5.404, 10.908, 18.193], [8.932, 9.253, 19.539], [7.309, 9.153, 23.161], [0.314, 7.906, 21.58], [3.809, 5.377, 21.792], [5.559, 6.488, 22.065], [3.807, 9.156, 23.167], [0.299, 9.513, 17.875], [5.559, 1.244, 22.074], [0.309, 5.376, 21.791], [9.058, 2.607, 23.554], [5.543, 4.062, 19.852], [2.058, 2.612, 23.561], [3.808, 3.908, 23.185], [5.559, 2.609, 23.551], [0.355, 8.115, 19.415], [7.358, 7.99, 19.511], [2.058, 1.529, 19.887], [2.059, 10.304, 23.598], [2.059, 5.056, 23.604], [3.94, 4.27, 17.872], [0.27, 1.527, 17.942], [9.055, 5.052, 23.603], [0.312, 10.63, 21.781], [3.801, 2.658, 21.598], [7.263, 6.825, 17.844], [2.057, 7.861, 23.545], [3.782, 1.63, 17.946], [7.307, 2.654, 21.596], [1.984, 5.231, 16.102], [9.021, 3.98, 19.646], [5.575, 6.771, 19.95], [0.245, 6.766, 17.934], [5.524, 5.45, 18.397], [7.354, 1.443, 18.014], [3.797, 7.906, 21.581], [9.183, 10.771, 18.252], [0.311, 9.154, 23.166], [5.561, 10.3, 23.593], [2.059, 1.25, 22.079], [7.309, 10.627, 21.775], [5.817, 9.277, 19.326], [3.856, 9.555, 17.835], [3.807, 10.631, 21.782], [2.019, 10.702, 18.048], [0.308, 3.907, 23.186], [3.75, 2.944, 19.51], [9.06, 7.857, 23.533], [0.332, 2.891, 19.447], [9.059, 6.488, 22.065], [2.058, 6.494, 22.07], [3.804, 8.158, 19.395], [5.525, 1.527, 19.917], [5.562, 5.054, 23.604], [7.151, 4.233, 17.908], [2.089, 9.271, 19.594], [5.557, 7.86, 23.532], [0.31, 2.659, 21.599], [7.309, 3.905, 23.182], [2.075, 6.804, 19.854], [9.075, 1.48, 19.947], [9.057, 10.297, 23.591], [0.898, 2.714, 14.933], [9.092, 5.406, 18.157], [9.06, 1.244, 22.074], [2.051, 4.066, 19.573], [7.307, 7.9, 21.578], [2.066, 5.512, 18.01], [0.722, 11.016, 14.235], [3.007, 0.482, 13.186], [7.509, 0.513, 12.674], [0.251, 4.416, 15.623], [8.134, 9.667, 16.786], [8.448, 7.524, 15.494], [9.407, 7.073, 12.981], [6.862, 9.214, 14.514], [9.038, 6.706, 19.902], [3.099, 2.942, 15.822], [4.022, 9.534, 15.138], [8.971, 5.249, 16.109], [7.483, 3.25, 15.722], [2.243, 10.722, 16.076], [5.778, 10.871, 16.171], [1.186, 3.28, 13.113]]}, "run_times": ["melt and quench of 2 cells with the learned potential PET-MAD, 64 runs (160 atoms): 2,063 to 6,401 s each on 4 vCPUs (AMD EPYC, Intel Xeon).", "r²SCAN relaxation, 127 runs (160 atoms): 87 to 799 s each on 16 vCPUs (AMD EPYC, Intel Xeon).", "HSE06 single point, 4 runs (160 atoms): 402 to 529 s each on 16 vCPUs (AMD EPYC)."]}